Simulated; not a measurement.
{"formula": "LaMgGeH", "space_group": "P4/nmm", "property": "relaxed structure and formation energy", "method": {"name": "r²SCAN", "program": "dft", "known_error": "On compounds other than oxides and halides in our tests, it missed measured formation enthalpies by 0.06 eV per atom and volumes by 1.6% on average. Its competing phases and elements may have used any of our builds. Put on one zero, their energies agreed within 0.13 meV per atom in nine of ten, but about one magnetic run in fifty ended in another state."}, "notes": ["A learned potential took the relaxation's first steps, and DFT finished it. No distortion of lower symmetry was looked for, except any that an order of spins or orbitals brings, so the crystal may be unstable against one.", "The hull is built from a list of measured and predicted phases of these elements, in the same method. Most of those were relaxed by a learned potential and then loosely by DFT, which in a few left the potential's cell as it was.", "The formation energy leaves out zero-point energy, which matters with so much hydrogen.", "The formation energy is relative to double hcp La, hcp Mg, diamond Ge and H₂ molecules.", "Our list of phases has no other structure of this formula, so none was compared."], "caution": "Some of these results are doubtful; see the notes after them.", "values": {"formation_energy_eV_per_atom": -0.764, "energy_above_hull_meV_per_atom": 0, "cohesive_energy_eV_per_atom": 3.73, "band_gap_eV": 0.0, "states_at_fermi_level_per_eV_per_atom": 0.03, "unenhanced_sommerfeld_coefficient_mJ_per_K2_per_mol_of_atoms": 0.07, "density_g_per_cm3": 5.17, "volume_Å3_per_atom": 19.0, "magnetic_order": "none", "dimensions_of_bonding": 3, "is_polar": false, "nearest_neighbours_Å": {"La–H": 2.46, "Mg–Ge": 2.76}, "neighbours": {"La": "4 H at 2.46 Å, 5 Ge (4 at 3.28 and 1 at 3.51 Å), 4 Mg at 3.62 Å and 4 La at 3.84 Å", "Mg": "4 Ge at 2.76 Å and 4 Mg at 3.06 Å", "Ge": "4 Mg at 2.76 Å and 5 La (4 at 3.28 and 1 at 3.51 Å)", "H": "4 La at 2.46 Å [HLa₄ tetrahedron, angles 103 to 124°]"}, "lowest_mixture_of_other_formulas": [{"formula": "La4Mg5Ge6", "space_group": "Cmc2_1", "share_of_atoms": 0.469, "formation_energy_eV_per_atom": -0.749}, {"formula": "La2H5", "space_group": "I4_1/amd", "share_of_atoms": 0.35, "formation_energy_eV_per_atom": -0.716, "structure_is_from": "the Materials Project"}, {"formula": "La4Mg7Ge6", "space_group": "C2/m", "share_of_atoms": 0.106, "formation_energy_eV_per_atom": -0.665}, {"formula": "Mg2Ge", "space_group": "Fm-3m", "share_of_atoms": 0.075, "formation_energy_eV_per_atom": -0.351, "structure_is_from": "the Materials Project"}], "energy_above_that_mixture_meV_per_atom": -65}, "structure": {"origin_choice": 2, "cell": {"a": 4.326, "c": 8.122}, "sites": [["La", "2c", 0.25, 0.25, 0.357], ["Mg", "2a", 0.75, 0.25, 0], ["Ge", "2c", 0.25, 0.25, 0.7897], ["H", "2b", 0.75, 0.25, 0.5]], "relaxed_in": "r²SCAN", "before_relaxation": {"source": "a calculated one from the Alexandria database", "space_group": "P4/nmm", "origin_choice": 2, "cell": {"a": 4.345, "c": 8.035}, "sites": [["La", "2c", 0.25, 0.25, 0.3579], ["Mg", "2a", 0.75, 0.25, 0], ["Ge", "2c", 0.25, 0.25, 0.7851], ["H", "2b", 0.75, 0.25, 0.5]]}}, "notes_on_the_results": {"notes": ["The states at the Fermi level are averaged over about 0.1 eV. Its bands overlap so little that this average may be what gives it most of them, so they and the Sommerfeld coefficient are only rough.", "Through its 4 H, La shares edges with 4 La, and corners with 4 La (La–H–La 124°). That count leaves out Mg and Ge.", "The relaxed crystal is itself among the listed phases, one from Alexandria.", "No moments survive from a start with parallel spins.", "It has no gap, as the valence and conduction bands overlap, by at least 0.08 eV.", "Its bands, in r²SCAN, touch or overlap only slightly, and that functional can close a real gap."]}, "run_times": {"relaxation_and_ground_state": ["The learned potential PET-MAD, first guess at the structure, which DFT may not use (8 atoms): 14 s on 4 vCPUs (AMD EPYC).", "r²SCAN single point, 6 runs (8 atoms): from 8 s (72 k-points, light settings) to 17 s (64 k-points, spin-polarised) on 4 vCPUs (Intel Xeon), summing to 72 s.", "r²SCAN relaxation (8 atoms, 128 k-points, 5 steps): 14 s on 4 vCPUs (Intel Xeon).", "r²SCAN single point with band energies, 3 runs (8 atoms, 150 k-points): from 9 s (bands at 23 k-points) to 16 s (bands at 109 k-points) on 4 vCPUs (Intel Xeon), summing to 35 s.", "r²SCAN single point with band energies (8 atoms, 150 k-points, bands at 472 k-points): 7 s on 16 vCPUs (Intel Xeon).", "Together these used 11 vCPU-minutes."]}}